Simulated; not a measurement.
{"formula": "BaS", "space_group": "Fm-3m", "property": "Seebeck coefficient against doping and temperature", "of": {"carriers": "electrons"}, "method": {"name": "Boltzmann equation at a constant relaxation time, on r²SCAN's bands with spin–orbit coupling and without rVV10", "program": "The DFT code and BoltzTraP2 26.3.1"}, "notes": ["BoltzTraP2 interpolated the bands from 147 k-points that symmetry leaves distinct, and misses further points near the edges by about 1 meV.", "Each mass is that of one parabolic band with as many electrons and the same conductivity or Seebeck coefficient.", "While one sign of carrier conducts, the coefficient depends on how the relaxation time changes with energy, and not on its length. The second set of values has scattering in proportion to the density of states, which in doped crystals missed measurements by more, nearly always falling short, and sometimes had the wrong sign.", "The highest power factor is sought among the dopings of 10¹⁷ to 10²¹ per cm³ that give the coefficient the carriers' own sign, and leave the Fermi level within 0.5 eV of the gap.", "Doping only moves the Fermi level in the static crystal's bands, which is crude at 10²¹ per cm³. Phonon drag and polarons are left out, and whether the crystal can be so doped or so heated isn't calculated.", "The remaining notes are on the crystal's structure and ground state.", "The gap in r²SCAN+rVV10 is typically 20 to 30% too narrow, by our tests."], "caution": "Some of these results are doubtful; see the notes after them.", "structure": {"cell": {"a": 6.392}, "sites": [["Ba", "4a", 0, 0, 0], ["S", "4b", 0.5, 0.5, 0.5]], "relaxed_in": "r²SCAN+rVV10", "starting_structure": "a measured one from the Crystallography Open Database"}, "values": {"net_doping_per_cm3": [1e+18, 1e+19, 1e+20, 1e+21], "seebeck_coefficient_microvolt_per_K": {"300 K": [-503, -307, -130, -33], "600 K": [-593, -396, -206, -65], "900 K": [-646, -448, -255, -94]}, "seebeck_coefficient_with_scattering_by_density_of_states_microvolt_per_K": {"300 K": [-454, -260, -97, -20], "600 K": [-546, -349, -164, -41], "900 K": [-599, -401, -210, -63]}, "conductivity_over_relaxation_time_1e18_per_ohm_m_s": {"300 K": [0.063, 0.63, 6.2, 59], "600 K": [0.062, 0.62, 6.1, 58], "900 K": [0.061, 0.61, 6.0, 58]}, "fermi_level_above_the_conduction_band_bottom_eV": {"300 K": [-0.09, -0.02, 0.06, 0.32], "600 K": [-0.23, -0.11, 0.03, 0.32], "900 K": [-0.39, -0.21, -0.01, 0.31]}, "conductivity_mass_in_electron_masses": {"300 K": [0.45, 0.45, 0.45, 0.48], "600 K": [0.46, 0.46, 0.46, 0.48], "900 K": [0.46, 0.46, 0.47, 0.49]}, "seebeck_mass_in_electron_masses": {"300 K": [1.1, 1.1, 1.1, 1.1], "600 K": [1.1, 1.1, 1.1, 1.1], "900 K": [1.1, 1.1, 1.1, 1.1]}, "highest_power_factor_over_relaxation_time_1e10_W_per_m_K2_s": {"300 K": 11, "600 K": 29, "900 K": 54}, "doping_at_that_power_factor_per_cm3": {"300 K": 1e+20, "600 K": 3e+20, "900 K": 5e+20}, "seebeck_coefficient_at_that_power_factor_microvolt_per_K": {"300 K": -133, "600 K": -131, "900 K": -132}, "gap_of_these_bands_eV": 2.51}, "ground_state": {"method": "r²SCAN+rVV10", "program": "dft", "energy_above_hull_meV_per_atom": 0, "magnetic_order": "none"}, "notes_on_the_results": {"notes": ["The bands have a gap of 2.51 eV, against a gap of 2.56 eV without spin–orbit coupling.", "Within 0.3 eV of their bottom, the conduction bands have minima at X (3 valleys). Valleys with a barrier of under 15 meV between them count as one."], "on_the_method": {"known_error": "In our only tests with gaps over 1 eV in r²SCAN, on three oxides and TiCoSb, whose gaps reach 2.2 eV, it fell short of all 14 measured coefficients, typically by a third."}}, "run_times": {"this_property": ["r²SCAN single point, 2 runs (2 atoms): 4 s (5×5×5 k-mesh) and 4 s (8×8×8 k-mesh) on 4 vCPUs (AMD EPYC).", "r²SCAN single point with band energies, 3 runs (2 atoms, 5×5×5 k-mesh): from 3 s (bands at 6 k-points) to 5 s (bands at 47 k-points) on 4 vCPUs (AMD EPYC), summing to 12 s.", "r²SCAN+SOC single point with band energies, 3 runs (2 atoms, 5×5×5 k-mesh): from 4 s (bands at 29 k-points) to 7 s (bands at 81 k-points) on 4 vCPUs (AMD EPYC), summing to 17 s.", "BoltzTraP2, band interpolation and Boltzmann transport (2 atoms, 4 bands, 147 irreducible k-points): 6 s on 4 vCPUs (AMD EPYC).", "BoltzTraP2, band interpolation and search for valleys (2 atoms, 4 bands, 147 irreducible k-points): 4 s on 4 vCPUs (AMD EPYC).", "Together these used 3.1 vCPU-minutes."]}}